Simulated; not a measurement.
{"material": "amorphous SiO₂/largely crystalline HfO₂ with an oxide layer of Sn", "family": "dipole layers between amorphous silica and largely crystalline hafnia", "design": {"dopant": "Sn", "codopant": null, "share": 50}, "added_cations_1e14_per_cm2": {"Sn": 7.26}, "method": "Learned potentials made this structure. NEP89 quenched the two films, and PET-MAD relaxed them, and then, with every mass set to 25 u, melted the middle of the stack at 5000 K, held it at 3200 K for 4.5 ps, cooled it to 1400 K in 9 ps and then to 100 K, and relaxed it. r²SCAN at 500 eV (PAW, Γ point, dipole correction) then relaxed it for up to 12 steps, towards 0.12 eV/Å. Atoms tagged 0 stayed where the potentials put them, and those tagged 2 moved as one body. The undoped stacks' and crystalline oxides' values were calculated beforehand in the DFT code, with the same PAW files. A threshold shift is the vacuum step of a blank, which is the same stack with a layer of HfO₂, less this stack's.", "check_against_measurements": "This method missed its check: for six elements, differences between mean shifts were 0.32 V off, where 0.25 was allowed and predicting no change gives 0.44. That supports a large change's direction, and not its size. The other quantities are unchecked. No measured shift was compared for Sn.", "limits": "There is no silicon channel, gate metal or fixed charge, and the layer was put at the interface by hand. The potentials have no explicit long-range electrostatics. PET-MAD's energies favour large dipoles more than r²SCAN's do, so it probably exaggerates differences between layers. The slab's free faces can set its gap. The melt's height is fixed by an assumed volume for each oxide, which the added thickness mostly repeats.", "note": "This is one small glass. Its step scatters from glass to glass by 0.6 to 1.2 V, depending on the layer, so only the mean of many is a prediction. A state's shares are as the DFT code divides it among the atoms, and another division would give other shares.", "zero_of_the_shifts": "The blank only adds HfO₂ to HfO₂, which should shift nothing, yet its vacuum step lies 0.26 ± 0.05 V from that of the stack with no layer, for an unknown cause. So the zero of these shifts is unsure by about that much, and those from the blank were mostly more negative than the measured ones. This layer's mean shift is negative from the blank and positive from the stack with no layer, so the calculation doesn't show which way it moves a threshold.", "threshold_shift_of_all_cells_V": {"mean": -0.005, "standard_error": 0.066, "cells": 121, "mean_from_the_stack_with_no_layer": 0.246}, "r2SCAN": {"vacuum_step_hafnia_less_silica_eV": -1.935, "slab_gap_eV": 2.808, "highest_filled_state_shares": {"Si": 0.0, "O": 0.95, "Hf": 0.04, "Sn": 0.0}, "lowest_empty_state_shares": {"Si": 0.03, "O": 0.57, "Hf": 0.03, "Sn": 0.36}, "threshold_shift_V": 0.018, "largest_force_left_eV_per_angstrom": 0.06, "dopants": {"Sn": {"effective_coordination_number": 4.67, "oxygen_bond_angstrom": 2.016, "share_of_its_oxygens_on_Si": 0.48, "share_of_its_oxygens_on_Hf": 0.38}}, "Si_O_Si_bridges": 39, "oxygens_on_one_Si": 18, "O_O_bonds": 0}, "structure_from_the_learned_potentials": {"cell_angstrom": [10.5, 10.5, 29.0], "elements": "Si Si O O Si O Si O O O O O Si O O O Si O O O O Si O O Si O O O O O Si O O O O O O Si O O Si O O O Si O O O O O O Si O Si O O O Si O Si Si O Si Si Si Si Si O Si O Si O O O O Hf O Hf O O Hf O O Hf Hf Hf O Hf Hf O Hf O O O O O O O O Hf Hf O O O Hf Hf O Hf O O O O O Hf O O Hf Hf O O O Hf O O O O O Hf O O O Hf Hf O O O O Hf Hf Hf O O O O O O O O O Sn Sn Sn O O Sn O O Sn O O Sn O O O Sn O O Sn", "tags": "111011001010100101001111001110011000111011100111001000000111101000000110222122221111121121111222212122212212221121122211112111211122212211212121111111111111111111111111", "positions_angstrom": [[8.717, 8.344, 10.816], [8.789, 4.575, 13.763], [9.711, 7.636, 9.768], [8.092, 8.083, 7.598], [0.477, 3.773, 11.696], [8.274, 9.762, 10.195], [3.524, 4.917, 7.623], [3.116, 3.634, 6.679], [8.91, 5.948, 18.41], [4.098, 6.416, 5.131], [1.784, 3.78, 19.787], [0.769, 2.7, 5.702], [10.146, 8.934, 13.596], [2.774, 8.664, 6.101], [2.64, 6.227, 7.264], [7.72, 1.781, 9.463], [5.498, 5.743, 5.764], [0.046, 3.495, 10.156], [1.29, 6.825, 5.176], [4.812, 10.078, 5.695], [5.303, 9.351, 10.076], [3.226, 5.07, 10.837], [6.731, 9.05, 12.99], [3.41, 0.404, 10.742], [6.309, 0.128, 5.89], [5.06, 5.32, 7.27], [3.896, 9.024, 12.626], [1.814, 4.656, 11.539], [3.275, 4.676, 9.231], [6.863, 2.955, 7.333], [2.055, 2.389, 6.658], [5.172, 1.51, 9.171], [4.319, 4.14, 11.663], [10.346, 6.828, 7.517], [1.585, 2.335, 8.216], [8.13, 5.674, 8.611], [0.114, 10.481, 13.427], [8.683, 0.822, 10.313], [9.776, 4.534, 12.462], [6.619, 6.899, 5.707], [0.108, 2.482, 8.906], [0.752, 2.431, 12.585], [5.541, 6.362, 9.693], [3.594, 10.123, 8.13], [2.75, 7.057, 5.87], [7.482, 7.281, 10.774], [7.199, 4.571, 10.746], [8.451, 1.216, 11.863], [6.418, 1.572, 5.13], [9.166, 7.465, 5.276], [10.13, 1.068, 9.597], [3.431, 10.082, 6.524], [10.021, 4.987, 5.765], [7.791, 7.989, 5.99], [2.642, 0.963, 6.16], [6.151, 4.342, 5.156], [6.517, 0.387, 7.475], [8.817, 7.222, 17.336], [8.94, 8.894, 14.761], [4.398, 0.084, 9.475], [1.152, 1.211, 13.554], [9.66, 3.036, 7.685], [7.067, 5.893, 9.854], [9.029, 7.041, 8.437], [10.364, 6.546, 5.906], [6.956, 3.012, 5.7], [6.589, 1.735, 8.36], [8.534, 3.008, 5.303], [9.867, 3.431, 6.111], [3.812, 10.273, 17.718], [3.852, 0.208, 12.292], [7.341, 9.453, 5.437], [5.938, 7.453, 23.864], [8.33, 9.202, 21.856], [3.131, 0.452, 23.811], [0.347, 3.09, 16.302], [5.609, 2.202, 22.053], [9.747, 0.448, 22.342], [5.938, 0.453, 23.864], [3.081, 9.203, 21.854], [5.813, 0.318, 18.047], [1.793, 0.168, 19.482], [8.037, 1.068, 14.719], [8.41, 2.0, 19.469], [7.617, 5.525, 19.902], [7.082, 9.202, 23.441], [2.736, 6.652, 15.37], [2.91, 2.011, 19.465], [4.496, 7.452, 22.337], [5.258, 7.6, 15.182], [8.417, 10.465, 16.272], [7.496, 6.978, 16.395], [8.391, 6.134, 13.935], [5.609, 5.702, 22.052], [3.08, 2.203, 21.855], [0.689, 0.449, 23.867], [3.08, 5.705, 21.855], [9.673, 7.983, 20.19], [8.379, 3.953, 23.816], [3.098, 5.668, 19.764], [1.834, 5.699, 23.442], [5.938, 3.953, 23.865], [0.359, 9.201, 22.054], [1.14, 1.61, 15.151], [7.083, 5.701, 23.442], [1.834, 2.2, 23.442], [4.277, 3.98, 19.973], [7.083, 2.201, 23.442], [0.688, 3.95, 23.87], [3.129, 3.952, 23.81], [6.025, 5.781, 18.588], [3.943, 7.41, 20.262], [8.33, 2.203, 21.857], [3.552, 9.274, 19.514], [10.283, 7.34, 16.71], [3.13, 7.452, 23.813], [9.746, 7.45, 22.342], [4.497, 3.953, 22.338], [7.022, 3.545, 19.467], [4.662, 2.075, 18.175], [6.932, 7.267, 20.463], [0.193, 4.592, 18.945], [0.358, 5.7, 22.055], [1.99, 2.076, 17.592], [8.545, 8.719, 18.077], [7.744, 1.37, 17.632], [0.358, 2.2, 22.057], [1.965, 0.131, 16.922], [9.325, 4.018, 20.281], [9.598, 0.389, 20.109], [0.69, 7.45, 23.867], [1.835, 9.199, 23.441], [9.746, 3.95, 22.343], [6.573, 9.894, 16.455], [8.379, 7.452, 23.816], [8.379, 0.451, 23.814], [5.625, 9.046, 19.006], [7.546, 8.998, 19.955], [4.498, 0.454, 22.339], [0.103, 9.425, 19.108], [5.608, 9.203, 22.051], [6.994, 0.521, 19.812], [8.33, 5.704, 21.857], [9.838, 2.926, 18.009], [9.371, 8.51, 12.246], [2.54, 9.686, 15.353], [5.254, 0.943, 12.657], [0.926, 7.988, 13.723], [5.81, 6.581, 12.778], [7.123, 0.487, 13.114], [6.06, 4.64, 12.331], [7.131, 7.598, 14.31], [1.854, 8.639, 18.097], [5.381, 4.46, 16.373], [5.335, 6.417, 16.747], [1.036, 4.793, 17.001], [10.397, 10.397, 17.259], [5.081, 7.706, 11.171], [7.343, 3.773, 13.52], [9.577, 3.883, 15.016], [1.691, 6.801, 17.054], [3.572, 6.24, 17.822], [4.227, 0.536, 20.25], [3.377, 6.654, 11.216], [5.482, 3.828, 18.243], [2.663, 0.795, 13.183], [1.292, 6.296, 19.119], [2.852, 8.186, 14.174]]}, "structure_after_r2SCAN": {"cell_angstrom": [10.5, 10.5, 29.0], "elements": "Si Si O O Si O Si O O O O O Si O O O Si O O O O Si O O Si O O O O O Si O O O O O O Si O O Si O O O Si O O O O O O Si O Si O O O Si O Si Si O Si Si Si Si Si O Si O Si O O O O Hf O Hf O O Hf O O Hf Hf Hf O Hf Hf O Hf O O O O O O O O Hf Hf O O O Hf Hf O Hf O O O O O Hf O O Hf Hf O O O Hf O O O O O Hf O O O Hf Hf O O O O Hf Hf Hf O O O O O O O O O Sn Sn Sn O O Sn O O Sn O O Sn O O O Sn O O Sn", "tags": "111011001010100101001111001110011000111011100111001000000111101000000110222122221111121121111222212122212212221121122211112111211122212211212121111111111111111111111111", "positions_angstrom": [[8.744, 8.345, 10.801], [8.733, 4.682, 13.669], [9.731, 7.631, 9.757], [8.092, 8.083, 7.598], [0.433, 3.871, 11.631], [8.3, 9.762, 10.185], [3.524, 4.917, 7.623], [3.116, 3.634, 6.679], [8.769, 6.206, 18.228], [4.098, 6.416, 5.131], [1.633, 4.041, 19.624], [0.769, 2.7, 5.702], [10.177, 9.028, 13.542], [2.774, 8.664, 6.101], [2.64, 6.227, 7.264], [7.723, 1.76, 9.452], [5.498, 5.743, 5.764], [0.024, 3.517, 10.112], [1.29, 6.825, 5.176], [4.812, 10.078, 5.695], [5.32, 9.451, 10.059], [3.174, 5.162, 10.812], [6.764, 9.163, 12.829], [3.383, 0.497, 10.686], [6.309, 0.128, 5.89], [5.06, 5.32, 7.27], [3.905, 9.158, 12.544], [1.734, 4.803, 11.476], [3.279, 4.7, 9.233], [6.863, 2.955, 7.333], [2.055, 2.389, 6.658], [5.158, 1.568, 9.143], [4.222, 4.238, 11.704], [10.346, 6.828, 7.517], [1.585, 2.335, 8.216], [8.13, 5.674, 8.611], [0.174, 10.558, 13.286], [8.721, 0.816, 10.269], [9.701, 4.614, 12.359], [6.619, 6.899, 5.707], [0.112, 2.486, 8.885], [0.762, 2.554, 12.53], [5.543, 6.475, 9.618], [3.594, 10.123, 8.13], [2.75, 7.057, 5.87], [7.5, 7.289, 10.766], [7.079, 4.595, 10.705], [8.524, 1.265, 11.807], [6.418, 1.572, 5.13], [9.166, 7.465, 5.276], [10.158, 1.06, 9.553], [3.431, 10.082, 6.524], [10.021, 4.987, 5.765], [7.791, 7.989, 5.99], [2.642, 0.963, 6.16], [6.151, 4.342, 5.156], [6.517, 0.387, 7.475], [8.699, 7.462, 17.141], [8.923, 9.078, 14.658], [4.384, 0.148, 9.444], [1.163, 1.315, 13.461], [9.66, 3.036, 7.685], [7.042, 5.929, 9.821], [9.029, 7.041, 8.437], [10.364, 6.546, 5.906], [6.956, 3.012, 5.7], [6.589, 1.735, 8.36], [8.534, 3.008, 5.303], [9.867, 3.431, 6.111], [3.694, 10.562, 17.554], [3.856, 0.332, 12.224], [7.341, 9.453, 5.437], [5.769, 7.734, 23.683], [8.161, 9.482, 21.676], [2.961, 0.733, 23.63], [0.326, 3.261, 16.197], [5.44, 2.483, 21.872], [9.578, 0.73, 22.161], [5.768, 0.734, 23.683], [2.911, 9.484, 21.674], [5.69, 0.592, 17.851], [1.677, 0.43, 19.316], [8.004, 1.256, 14.576], [8.275, 2.268, 19.276], [7.466, 5.786, 19.704], [6.912, 9.482, 23.26], [2.765, 6.802, 15.318], [2.804, 2.285, 19.294], [4.327, 7.733, 22.156], [5.145, 7.892, 14.981], [8.322, 10.664, 16.141], [7.374, 7.223, 16.2], [8.346, 6.244, 13.838], [5.44, 5.982, 21.871], [2.911, 2.484, 21.674], [0.519, 0.73, 23.686], [2.911, 5.986, 21.674], [9.508, 8.262, 20.014], [8.209, 4.234, 23.635], [2.919, 5.925, 19.615], [1.664, 5.98, 23.261], [5.768, 4.234, 23.685], [0.189, 9.482, 21.873], [1.102, 1.722, 15.055], [6.914, 5.982, 23.262], [1.664, 2.481, 23.261], [4.136, 4.26, 19.773], [6.913, 2.482, 23.262], [0.519, 4.231, 23.689], [2.959, 4.233, 23.629], [5.921, 6.056, 18.336], [3.784, 7.676, 20.097], [8.161, 2.484, 21.677], [3.446, 9.537, 19.335], [10.171, 7.547, 16.52], [2.96, 7.734, 23.632], [9.576, 7.731, 22.162], [4.328, 4.234, 22.157], [6.88, 3.807, 19.229], [4.549, 2.36, 17.976], [6.777, 7.528, 20.252], [0.043, 4.846, 18.774], [0.188, 5.981, 21.874], [1.898, 2.324, 17.432], [8.425, 8.955, 17.871], [7.646, 1.617, 17.445], [0.188, 2.481, 21.876], [1.864, 0.348, 16.74], [9.156, 4.299, 20.098], [9.473, 0.672, 19.935], [0.52, 7.731, 23.686], [1.665, 9.48, 23.26], [9.576, 4.231, 22.162], [6.451, 10.145, 16.277], [8.21, 7.733, 23.636], [8.21, 0.732, 23.634], [5.487, 9.316, 18.811], [7.42, 9.247, 19.762], [4.328, 0.734, 22.158], [0.001, 9.708, 18.965], [5.439, 9.484, 21.87], [6.872, 0.775, 19.611], [8.161, 5.985, 21.676], [9.749, 3.144, 17.864], [9.423, 8.508, 12.215], [2.492, 9.792, 15.267], [5.261, 1.076, 12.564], [0.957, 8.085, 13.738], [5.774, 6.68, 12.727], [7.124, 0.603, 12.99], [5.982, 4.716, 12.312], [7.105, 7.739, 14.166], [1.742, 8.883, 17.944], [5.186, 4.757, 16.144], [5.107, 6.7, 16.543], [0.936, 5.019, 16.845], [10.293, 10.646, 17.12], [5.075, 7.79, 11.093], [7.285, 3.87, 13.479], [9.536, 4.0, 14.906], [1.563, 7.036, 16.899], [3.432, 6.508, 17.712], [4.104, 0.817, 20.072], [3.367, 6.753, 11.154], [5.336, 4.124, 18.016], [2.7, 0.944, 13.141], [1.123, 6.551, 18.952], [2.92, 8.318, 14.098]]}, "run_times": ["melt and quench of 2 cells with the learned potential PET-MAD, 64 runs (168 atoms): 2,210 to 6,397 s each on 4 vCPUs (AMD EPYC, Intel Xeon).", "r²SCAN relaxation, 126 runs (168 atoms): 108 to 1,826 s each on 16 vCPUs (AMD EPYC, Intel Xeon).", "HSE06 single point, 4 runs (168 atoms): 455 to 894 s each on 16 vCPUs (AMD EPYC, Intel Xeon)."]}